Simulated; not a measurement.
{"formula": "Pt2Zn3Sn2", "space_group": "P6_3/mmc", "property": "Bader charges", "method": {"name": "r²SCAN, with Bader's analysis of the density", "program": "our DFT code", "known_error": "In our tests on over 100 crystals, our DFT code's and VASP's mean charges of an element differed by 0.01 e in the median, and by about 0.3 e at most, in perchlorates, where our DFT code's match a calculation with all the electrons."}, "notes": ["A Bader charge is not an oxidation state: in a salt it's usually smaller, and in an alloy it also counts how the atoms share the space.", "Our own script averages the atoms' charges, and gives any maximum of the density on a bond between two like atoms of a non-metal or metalloid to those atoms.", "Electrons between the atoms, as in an electride, count as an atom's unless the density has a maximum there.", "The values leave out spin–orbit coupling."], "structure": {"cell": {"a": 4.341, "c": 15.566}, "sites": [["Pt", "2a", 0, 0, 0], ["Pt", "2c", "1/3", "2/3", 0.25], ["Zn", "2d", "1/3", "2/3", 0.75], ["Zn", "4e", 0, 0, 0.1689], ["Sn", "4f", "1/3", "2/3", 0.0725]], "relaxed_in": "r²SCAN", "starting_structure": "a calculated one from the Materials Project"}, "values": {"mean_charges_e": {"Pt": -1.3, "Zn": 0.42, "Sn": 0.68}, "mean_basin_volumes_Å3": {"Pt": 23.0, "Zn": 13.5, "Sn": 20.4}}, "ground_state": {"method": "r²SCAN", "program": "our DFT code", "energy_above_hull_meV_per_atom": 0, "magnetic_order": "none"}, "run_times": {"this_property": ["Our DFT code, r²SCAN single point with Bader charges (14 atoms, 576 k-points): 52 s on 4 vCPUs (AMD EPYC)."]}}